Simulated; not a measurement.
{"material": "amorphous SiO₂/largely crystalline HfO₂ with an oxide layer of 75% P and 25% La", "family": "dipole layers between amorphous silica and largely crystalline hafnia", "design": {"dopant": "La", "codopant": "P", "share": 75}, "added_cations_1e14_per_cm2": {"La": 1.81, "P": 5.44}, "method": "Learned potentials made this structure. NEP89 quenched the two films, and PET-MAD relaxed them, and then, with every mass set to 25 u, melted the middle of the stack at 5000 K, held it at 3200 K for 4.5 ps, cooled it to 1400 K in 9 ps and then to 100 K, and relaxed it. r²SCAN at 500 eV (PAW, Γ point, dipole correction) then relaxed it for up to 12 steps, towards 0.12 eV/Å. Atoms tagged 0 stayed where the potentials put them, and those tagged 2 moved as one body. The undoped stacks' and crystalline oxides' values were calculated beforehand in the DFT code, with the same PAW files. A threshold shift is the vacuum step of a blank, which is the same stack with a layer of HfO₂, less this stack's. In trials with P alone, no chain of bonds joined the silica to the hafnia in 3 of 16 cells. The shift of such a cell is that of two separate faces with the oxide between them, and not of a bonded gate stack.", "check_against_measurements": "This method missed its check: for six elements, differences between mean shifts were 0.32 V off, where 0.25 was allowed and predicting no change gives 0.44. That supports a large change's direction, and not its size. The other quantities are unchecked. No measured shift was compared for P.", "limits": "There is no silicon channel, gate metal or fixed charge, and the layer was put at the interface by hand. The potentials have no explicit long-range electrostatics. PET-MAD's energies favour large dipoles more than r²SCAN's do, so it probably exaggerates differences between layers. The slab's free faces can set its gap. The melt's height is fixed by an assumed volume for each oxide, which the added thickness mostly repeats.", "note": "This is one small glass. Its step scatters from glass to glass by 0.6 to 1.2 V, depending on the layer, so only the mean of many is a prediction. A state's shares are as the DFT code divides it among the atoms, and another division would give other shares.", "zero_of_the_shifts": "The blank only adds HfO₂ to HfO₂, which should shift nothing, yet its vacuum step lies 0.26 ± 0.05 V from that of the stack with no layer, for an unknown cause. So the zero of these shifts is unsure by about that much, and those from the blank were mostly more negative than the measured ones.", "threshold_shift_of_all_cells_V": {"mean": -0.51, "standard_error": 0.103, "cells": 127, "mean_from_the_stack_with_no_layer": -0.246}, "r2SCAN": {"vacuum_step_hafnia_less_silica_eV": -1.569, "slab_gap_eV": 3.713, "highest_filled_state_shares": {"Si": 0.0, "O": 0.94, "Hf": 0.0, "P": 0.05, "La": 0.0}, "lowest_empty_state_shares": {"Si": 0.0, "O": 0.4, "Hf": 0.6, "P": 0.0, "La": 0.0}, "threshold_shift_V": -0.453, "largest_force_left_eV_per_angstrom": 0.038, "dopants": {"La": {"effective_coordination_number": 4.78, "oxygen_bond_angstrom": 2.384, "share_of_its_oxygens_on_Si": 0.0, "share_of_its_oxygens_on_Hf": 0.55}, "P": {"effective_coordination_number": 3.83, "oxygen_bond_angstrom": 1.537, "share_of_its_oxygens_on_Si": 0.18, "share_of_its_oxygens_on_Hf": 0.41}}, "Si_O_Si_bridges": 46, "oxygens_on_one_Si": 4, "O_O_bonds": 0}, "structure_from_the_learned_potentials": {"cell_angstrom": [10.5, 10.5, 30.0], "elements": "Si O Si O Si O Si Si O O O Si O Si O O O Si O O O O Si O Si O O O O Si O O O O O O Si Si Si Si Si O O O O O Si O O O O O O O O O Si O O O Si Si O O O Si O Si O O Si Si O O Hf Hf O O Hf O Hf O O O O Hf Hf O Hf O Hf O O Hf O O O O O Hf O Hf O O O O Hf O O O O Hf O O Hf O O Hf Hf O O Hf O Hf Hf O Hf O O O Hf O O O Hf O O O O O O Hf Hf O O O O O O P P O O O O O O P O O P O O O P P O O La La", "tags": "01010000111111011111110110011001001011101000011110000010000101001101001012122112212112211222111221112121111122121111221112221212122122122212122211111111111111111111111111", "positions_angstrom": [[3.743, 9.258, 7.192], [4.776, 4.466, 10.488], [0.996, 9.025, 6.351], [4.004, 2.178, 11.304], [5.669, 6.847, 7.358], [3.729, 0.395, 7.406], [1.188, 6.043, 6.031], [9.689, 3.949, 5.8], [8.756, 9.032, 12.699], [2.497, 7.336, 12.846], [8.664, 3.772, 12.56], [8.717, 1.124, 9.229], [1.585, 7.733, 10.344], [1.389, 3.892, 10.597], [6.398, 7.084, 8.783], [8.14, 6.434, 13.015], [2.961, 2.212, 13.996], [7.819, 4.916, 13.371], [0.11, 4.47, 9.816], [8.726, 10.309, 10.203], [6.261, 4.737, 12.87], [1.143, 2.402, 11.235], [3.985, 4.706, 6.153], [8.158, 1.115, 12.455], [3.641, 1.398, 12.715], [5.349, 4.508, 5.227], [6.988, 3.467, 7.06], [8.976, 2.344, 10.274], [2.537, 0.335, 12.251], [10.188, 5.199, 8.466], [9.614, 4.097, 7.427], [0.048, 0.161, 12.041], [8.946, 6.193, 8.75], [3.477, 3.138, 6.391], [1.773, 5.199, 11.528], [4.702, 2.614, 8.473], [6.162, 4.369, 11.281], [8.895, 7.518, 12.146], [4.07, 3.11, 9.924], [4.295, 1.884, 7.088], [8.147, 2.526, 11.661], [2.595, 9.152, 6.043], [4.532, 5.652, 7.403], [8.241, 4.316, 5.094], [0.747, 9.041, 7.961], [2.575, 3.588, 9.539], [1.458, 6.799, 11.682], [8.204, 7.63, 10.693], [10.455, 7.066, 12.19], [8.18, 1.117, 6.056], [0.695, 7.567, 5.684], [9.844, 1.242, 8.066], [0.072, 10.287, 5.862], [0.232, 5.026, 5.214], [1.591, 10.428, 9.916], [2.716, 5.594, 5.628], [6.854, 4.629, 5.909], [5.634, 1.477, 6.276], [7.288, 1.22, 8.467], [6.626, 2.819, 11.198], [9.772, 1.103, 6.414], [8.985, 10.376, 11.83], [5.046, 8.304, 6.856], [3.22, 8.6, 8.585], [7.236, 5.244, 10.467], [7.662, 6.549, 9.635], [6.85, 6.189, 6.419], [1.76, 8.941, 9.248], [0.929, 5.877, 7.642], [10.278, 2.436, 5.616], [1.323, 0.76, 11.293], [7.044, 1.832, 6.971], [9.16, 7.059, 15.465], [3.034, 3.08, 22.893], [2.946, 10.06, 20.795], [1.786, 6.572, 24.479], [5.889, 4.827, 24.903], [3.994, 10.018, 19.099], [10.498, 8.11, 19.516], [0.639, 4.823, 24.906], [1.786, 3.075, 24.479], [7.438, 5.884, 16.953], [8.284, 3.074, 22.893], [1.618, 0.996, 20.48], [1.209, 0.618, 14.997], [9.698, 8.322, 23.375], [7.036, 3.075, 24.48], [9.271, 8.382, 21.259], [7.759, 3.139, 20.739], [0.642, 8.323, 24.9], [4.448, 8.327, 23.375], [5.563, 10.076, 23.09], [2.024, 4.114, 20.662], [5.074, 8.24, 19.1], [9.727, 4.179, 20.85], [0.641, 1.325, 24.902], [8.283, 6.578, 22.893], [6.888, 1.312, 20.79], [2.104, 4.737, 17.362], [3.649, 6.274, 16.865], [3.082, 4.828, 24.851], [9.954, 4.961, 18.856], [0.312, 6.571, 23.09], [1.615, 8.474, 20.66], [6.672, 8.671, 20.684], [8.183, 3.882, 18.842], [2.675, 6.447, 20.724], [0.489, 8.634, 17.748], [0.314, 3.075, 23.089], [3.032, 10.074, 22.892], [3.502, 6.706, 18.985], [9.699, 4.823, 23.376], [7.131, 4.934, 21.196], [4.166, 1.318, 21.293], [7.944, 10.215, 20.878], [4.089, 8.189, 21.144], [8.333, 1.328, 24.851], [1.785, 10.073, 24.476], [6.392, 4.88, 18.398], [9.48, 1.478, 21.241], [0.868, 6.252, 19.652], [9.699, 1.325, 23.375], [5.89, 1.325, 24.905], [7.034, 6.576, 24.478], [0.656, 2.656, 20.714], [3.083, 8.325, 24.85], [7.62, 6.858, 20.868], [3.082, 1.327, 24.844], [8.909, 6.649, 19.33], [8.33, 4.826, 24.848], [4.448, 4.826, 23.376], [5.638, 3.289, 19.505], [8.334, 8.326, 24.851], [8.282, 10.076, 22.894], [3.89, 3.198, 20.598], [5.562, 3.075, 23.091], [3.033, 6.575, 22.893], [5.891, 8.328, 24.902], [4.734, 7.822, 17.178], [0.31, 10.074, 23.089], [6.174, 6.539, 19.409], [4.45, 1.325, 23.374], [7.036, 10.075, 24.48], [5.562, 6.577, 23.088], [3.795, 8.977, 14.08], [4.015, 6.47, 14.739], [2.213, 2.33, 16.481], [2.032, 7.679, 15.353], [8.532, 9.845, 16.544], [5.052, 9.984, 14.474], [3.105, 7.587, 14.271], [7.461, 1.259, 17.794], [9.788, 5.103, 16.862], [0.686, 3.078, 18.544], [6.316, 9.274, 14.404], [8.185, 4.743, 14.937], [6.517, 9.569, 18.14], [8.659, 5.776, 16.051], [3.183, 2.749, 18.624], [4.252, 5.03, 21.301], [7.865, 10.287, 17.804], [4.624, 0.224, 15.739], [0.665, 3.131, 14.586], [4.908, 0.564, 13.288], [2.042, 3.276, 17.721], [1.617, 2.067, 14.897], [8.825, 9.948, 19.035], [4.885, 4.803, 17.14], [5.088, 1.135, 17.805], [10.493, 9.054, 15.635]]}, "structure_after_r2SCAN": {"cell_angstrom": [10.5, 10.5, 30.0], "elements": "Si O Si O Si O Si Si O O O Si O Si O O O Si O O O O Si O Si O O O O Si O O O O O O Si Si Si Si Si O O O O O Si O O O O O O O O O Si O O O Si Si O O O Si O Si O O Si Si O O Hf Hf O O Hf O Hf O O O O Hf Hf O Hf O Hf O O Hf O O O O O Hf O Hf O O O O Hf O O O O Hf O O Hf O O Hf Hf O O Hf O Hf Hf O Hf O O O Hf O O O Hf O O O O O O Hf Hf O O O O O O P P O O O O O O P O O P O O O P P O O La La", "tags": "01010000111111011111110110011001001011101000011110000010000101001101001012122112212112211222111221112121111122121111221112221212122122122212122211111111111111111111111111", "positions_angstrom": [[3.743, 9.258, 7.192], [4.804, 4.532, 10.454], [0.996, 9.025, 6.351], [4.043, 2.22, 11.156], [5.669, 6.847, 7.358], [3.729, 0.395, 7.406], [1.188, 6.043, 6.031], [9.689, 3.949, 5.8], [8.846, 9.092, 12.667], [2.508, 7.501, 12.694], [8.697, 3.859, 12.5], [8.72, 1.161, 9.225], [1.516, 7.723, 10.274], [1.418, 3.945, 10.577], [6.398, 7.084, 8.783], [8.028, 6.529, 12.885], [3.194, 2.401, 13.809], [7.842, 5.004, 13.296], [0.115, 4.502, 9.828], [8.78, 10.364, 10.212], [6.274, 4.735, 12.877], [1.195, 2.438, 11.179], [3.985, 4.706, 6.153], [8.255, 1.198, 12.455], [3.77, 1.479, 12.573], [5.349, 4.508, 5.227], [6.988, 3.467, 7.06], [8.974, 2.406, 10.234], [2.623, 0.419, 12.215], [10.188, 5.199, 8.466], [9.614, 4.097, 7.427], [0.128, 0.208, 12.046], [8.946, 6.193, 8.75], [3.477, 3.138, 6.391], [1.812, 5.243, 11.513], [4.702, 2.614, 8.473], [6.172, 4.407, 11.277], [8.907, 7.581, 12.102], [4.078, 3.206, 9.857], [4.295, 1.884, 7.088], [8.178, 2.592, 11.636], [2.595, 9.152, 6.043], [4.532, 5.652, 7.403], [8.241, 4.316, 5.094], [0.747, 9.041, 7.961], [2.586, 3.697, 9.482], [1.444, 6.828, 11.631], [8.244, 7.714, 10.632], [10.443, 7.052, 12.158], [8.18, 1.117, 6.056], [0.695, 7.567, 5.684], [9.844, 1.242, 8.066], [0.072, 10.287, 5.862], [0.232, 5.026, 5.214], [1.627, 10.434, 9.909], [2.716, 5.594, 5.628], [6.854, 4.629, 5.909], [5.634, 1.477, 6.276], [7.288, 1.22, 8.467], [6.646, 2.858, 11.192], [9.772, 1.103, 6.414], [9.057, 10.447, 11.825], [5.046, 8.304, 6.856], [3.22, 8.6, 8.585], [7.249, 5.298, 10.486], [7.677, 6.588, 9.636], [6.85, 6.189, 6.419], [1.76, 8.95, 9.238], [0.929, 5.877, 7.642], [10.278, 2.436, 5.616], [1.39, 0.804, 11.267], [7.044, 1.832, 6.971], [9.439, 7.281, 15.008], [3.186, 3.47, 22.521], [3.149, 10.457, 20.406], [1.937, 6.962, 24.107], [6.04, 5.216, 24.531], [4.201, 10.388, 18.708], [10.691, 8.485, 19.168], [0.79, 5.212, 24.534], [1.938, 3.464, 24.107], [7.734, 6.363, 16.677], [8.435, 3.463, 22.522], [1.743, 1.307, 20.099], [1.337, 0.954, 14.782], [9.849, 8.712, 23.003], [7.187, 3.464, 24.108], [9.454, 8.78, 20.898], [7.952, 3.501, 20.356], [0.793, 8.712, 24.528], [4.6, 8.716, 23.003], [5.714, 10.466, 22.718], [2.23, 4.459, 20.273], [5.285, 8.61, 18.693], [9.94, 4.525, 20.508], [0.792, 1.714, 24.53], [8.434, 6.967, 22.521], [7.059, 1.669, 20.372], [2.332, 5.062, 17.052], [3.88, 6.57, 16.544], [3.233, 5.218, 24.479], [10.202, 5.323, 18.561], [0.463, 6.96, 22.718], [1.813, 8.867, 20.29], [6.861, 9.062, 20.31], [8.419, 4.237, 18.477], [2.881, 6.876, 20.358], [0.693, 8.962, 17.397], [0.465, 3.464, 22.717], [3.184, 10.463, 22.52], [3.703, 7.084, 18.61], [9.85, 5.212, 23.004], [7.351, 5.309, 20.812], [4.324, 1.712, 20.917], [8.142, 10.596, 20.489], [4.272, 8.583, 20.775], [8.484, 1.718, 24.479], [1.936, 10.462, 24.104], [6.654, 5.272, 18.042], [9.638, 1.857, 20.876], [1.085, 6.639, 19.329], [9.85, 1.715, 23.004], [6.042, 1.714, 24.533], [7.186, 6.965, 24.106], [0.875, 3.006, 20.402], [3.234, 8.714, 24.478], [7.804, 7.246, 20.501], [3.234, 1.716, 24.472], [9.128, 7.0, 19.011], [8.481, 5.215, 24.476], [4.6, 5.216, 23.004], [5.885, 3.682, 19.166], [8.485, 8.715, 24.479], [8.434, 10.466, 22.522], [4.13, 3.605, 20.233], [5.713, 3.465, 22.719], [3.184, 6.965, 22.521], [6.042, 8.717, 24.53], [5.002, 8.107, 16.791], [0.461, 10.463, 22.718], [6.368, 6.914, 19.064], [4.602, 1.714, 23.002], [7.188, 10.465, 24.108], [5.713, 6.966, 22.716], [3.96, 9.118, 13.803], [4.227, 6.613, 14.389], [2.432, 2.644, 16.207], [2.318, 7.834, 15.216], [8.751, 10.112, 16.159], [5.232, 10.096, 14.23], [3.285, 7.733, 14.032], [7.682, 1.589, 17.323], [10.062, 5.474, 16.573], [0.899, 3.404, 18.213], [6.483, 9.363, 14.149], [8.357, 4.926, 14.827], [6.733, 9.924, 17.764], [8.917, 6.095, 15.756], [3.413, 3.094, 18.308], [4.44, 5.438, 20.938], [8.085, 10.616, 17.394], [4.815, 0.361, 15.478], [0.945, 3.481, 14.289], [5.088, 0.668, 13.044], [2.253, 3.609, 17.424], [1.818, 2.373, 14.662], [9.033, 10.321, 18.644], [5.151, 5.103, 16.805], [5.319, 1.504, 17.435], [10.732, 9.322, 15.283]]}, "run_times": ["melt and quench of 2 cells with the learned potential PET-MAD, 64 runs (170 atoms): 2,454 to 5,757 s each on 4 vCPUs (AMD EPYC, Intel Xeon).", "r²SCAN relaxation, 128 runs (170 atoms): 108 to 1,222 s each on 16 vCPUs (AMD EPYC, Intel Xeon).", "HSE06 single point, 4 runs (170 atoms): 408 to 921 s each on 16 vCPUs (AMD EPYC, Intel Xeon)."]}